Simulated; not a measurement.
{"series": "Crystals of Ti2 with 4 ligands bound by 1 O, 2 ligands bound by 1 O to 2 metal atoms, 2 ligands bound by 2 O", "what_changes": "the ligands, or the crystal's form", "about": "These values are gathered from the members' own records, and the series may have further members that aren't given here. A pair of members is compared in the methods that have both. The methods disagree on it if two put it in opposite orders, each by more than any stated margin, and it's otherwise too close to tell if one is within that margin. Signs are counted likewise. A percentage is null where the mean size is within the margin. Agreement between methods doesn't show that they're right.", "quantities": [{"quantity": "the static energy of sublimation, in kJ/mol", "methods_and_checks": ["Plane-wave PAW DFT in VASP 6.6.1, at 520 eV, without spin–orbit coupling. rev-vdW-DF2 relaxed the crystal, with its cell and in its starting symmetry unless a mode at Γ proved clearly unstable, and the free molecule. r²SCAN-D4, r²SCAN+rVV10 and, in all but the dearest crystals, PBE0-D4 are single points on those structures. The compound is taken to stay this crystal and to evaporate whole: melting, other crystal forms, the loss of a ligand and decomposition weren't calculated, so a value doesn't show that it can be sublimed. In a check against measurements, rev-vdW-DF2 met our marks for enthalpies and temperatures, but missed our mark for changes between like compounds. They're mostly halides, carbonyls, cyclopentadienyls and β-diketonates, with no amide or alkoxide. Some vibrations, single points and gases' shapes were redone after its first scores. On 69 measured crystals the enthalpy's mean error was 13% in rev-vdW-DF2, 13% in r²SCAN-D4, 19% in r²SCAN+rVV10 and 11% in PBE0-D4, with biases of +8%, +3%, +17% and +3%. Part of that is the measurements', as two of one compound differ by 13% on average, in the 39 that have several. In rev-vdW-DF2 the change between 92 like pairs was off by 14 kJ/mol (81% of its mean size), with the right sign in 40 of the 53 changes of 10 kJ/mol or more. On 29, the kelvins at which a measured pressure is reached were off by 8%, 12%, 8% and 12%, in that order of methods, and the pressures by a mean 1.0, 1.6, 1.0 and 1.7 powers of ten. For the 16 metal-organics, hypothetical packings included, log10 of the calculated pressure over the measured one averaged +1.2, +1.9, +0.1 and +2.4, and 9 M(acac)3's entropies of sublimation were 12 to 20% too high, which r²SCAN+rVV10's high enthalpies offset. Hypothetical packings were off by 24% in 25 enthalpies and 15% in 6 temperatures, in rev-vdW-DF2. The worst temperature, ZrBr4's, was off by -44%."], "members": [{"member": "Ti2(acac)2(OiPr)6 (acac is CC(=O)C=C(C)[O-]; OiPr is CC(C)[O-]) in P-1, hypothetical, packed as its analogue in COD 7111333", "note": "Free TiC14H28O5 (the monomer) has 1 mode under 15 cm⁻¹ in size. Unless it's only a group's turning, such a mode swings too far in the harmonic model, and each may overstate the pressure two to four times.", "rev-vdW-DF2": 153.6, "r²SCAN-D4": 130.3, "r²SCAN+rVV10": 159.9, "PBE0-D4": 122.8}, {"member": "Ti2(C8H13O3)2(OiPr)6 (C8H13O3 is CC([O-])=CC(=O)OC(C)(C)C; OiPr is CC(C)[O-]) in P-1, hypothetical, packed as its analogue in COD 7204674", "rev-vdW-DF2": 166.2, "r²SCAN-D4": 138.6, "r²SCAN+rVV10": 170.2, "PBE0-D4": 133.2}, {"member": "Ti2(thd)2(OiPr)6 (thd is CC(C)(C)C(=O)C=C([O-])C(C)(C)C; OiPr is CC(C)[O-]) in P-1, hypothetical, packed as its analogue in COD 4321860", "note": "Free TiC20H40O5 (the monomer) has 1 mode under 15 cm⁻¹ in size. Unless it's only a group's turning, such a mode swings too far in the harmonic model, and each may overstate the pressure two to four times.", "rev-vdW-DF2": 203.4, "r²SCAN-D4": 174.0, "r²SCAN+rVV10": 212.0, "PBE0-D4": 160.8}], "agreement": {"margin": 2.0, "all methods": {"on_each_member's_sign": {"agree": 3, "disagree": 0}, "on_each_pair's_order": {"agree": 3, "disagree": 0}}, "r²SCAN-D4 against rev-vdW-DF2": {"on_each_member's_sign": {"agree": 3, "disagree": 0}, "on_each_pair's_order": {"agree": 3, "disagree": 0}, "mean_difference": -26.8, "mean_absolute_difference_as_percent_of_the_mean_size": 15.3, "mean_absolute_difference_in_changes_between_members_as_percent_of_their_mean_size": 12.2}, "r²SCAN+rVV10 against rev-vdW-DF2": {"on_each_member's_sign": {"agree": 3, "disagree": 0}, "on_each_pair's_order": {"agree": 3, "disagree": 0}, "mean_difference": 6.3, "mean_absolute_difference_as_percent_of_the_mean_size": 3.6, "mean_absolute_difference_in_changes_between_members_as_percent_of_their_mean_size": 9.2}, "PBE0-D4 against rev-vdW-DF2": {"on_each_member's_sign": {"agree": 3, "disagree": 0}, "on_each_pair's_order": {"agree": 3, "disagree": 0}, "mean_difference": -35.5, "mean_absolute_difference_as_percent_of_the_mean_size": 20.3, "mean_absolute_difference_in_changes_between_members_as_percent_of_their_mean_size": 23.7}}}, {"quantity": "the temperature at which the crystal's vapour pressure is 133 Pa, in K", "methods_and_checks": ["Plane-wave PAW DFT in VASP 6.6.1, at 520 eV, without spin–orbit coupling. rev-vdW-DF2 relaxed the crystal, with its cell and in its starting symmetry unless a mode at Γ proved clearly unstable, and the free molecule. r²SCAN-D4, r²SCAN+rVV10 and, in all but the dearest crystals, PBE0-D4 are single points on those structures. The compound is taken to stay this crystal and to evaporate whole: melting, other crystal forms, the loss of a ligand and decomposition weren't calculated, so a value doesn't show that it can be sublimed. Every method shares rev-vdW-DF2's harmonic vibrations. The crystal has no thermal expansion or disorder, which overstates the entropy of sublimation and the pressure. The gas is ideal, with one conformer and any mirror image. Above its melting point the real pressure is the liquid's, which is lower. In a check against measurements, rev-vdW-DF2 met our marks for enthalpies and temperatures, but missed our mark for changes between like compounds. They're mostly halides, carbonyls, cyclopentadienyls and β-diketonates, with no amide or alkoxide. Some vibrations, single points and gases' shapes were redone after its first scores. On 69 measured crystals the enthalpy's mean error was 13% in rev-vdW-DF2, 13% in r²SCAN-D4, 19% in r²SCAN+rVV10 and 11% in PBE0-D4, with biases of +8%, +3%, +17% and +3%. Part of that is the measurements', as two of one compound differ by 13% on average, in the 39 that have several. In rev-vdW-DF2 the change between 92 like pairs was off by 14 kJ/mol (81% of its mean size), with the right sign in 40 of the 53 changes of 10 kJ/mol or more. On 29, the kelvins at which a measured pressure is reached were off by 8%, 12%, 8% and 12%, in that order of methods, and the pressures by a mean 1.0, 1.6, 1.0 and 1.7 powers of ten. For the 16 metal-organics, hypothetical packings included, log10 of the calculated pressure over the measured one averaged +1.2, +1.9, +0.1 and +2.4, and 9 M(acac)3's entropies of sublimation were 12 to 20% too high, which r²SCAN+rVV10's high enthalpies offset. Hypothetical packings were off by 24% in 25 enthalpies and 15% in 6 temperatures, in rev-vdW-DF2. The worst temperature, ZrBr4's, was off by -44%."], "members": [{"member": "Ti2(acac)2(OiPr)6 (acac is CC(=O)C=C(C)[O-]; OiPr is CC(C)[O-]) in P-1, hypothetical, packed as its analogue in COD 7111333", "note": "Free TiC14H28O5 (the monomer) has 1 mode under 15 cm⁻¹ in size. Unless it's only a group's turning, such a mode swings too far in the harmonic model, and each may overstate the pressure two to four times.", "rev-vdW-DF2": 364.0, "r²SCAN-D4": 337.0, "r²SCAN+rVV10": 402.0, "PBE0-D4": 297.0}, {"member": "Ti2(thd)2(OiPr)6 (thd is CC(C)(C)C(=O)C=C([O-])C(C)(C)C; OiPr is CC(C)[O-]) in P-1, hypothetical, packed as its analogue in COD 4321860", "note": "Free TiC20H40O5 (the monomer) has 1 mode under 15 cm⁻¹ in size. Unless it's only a group's turning, such a mode swings too far in the harmonic model, and each may overstate the pressure two to four times.", "rev-vdW-DF2": 439.0, "r²SCAN-D4": 399.0, "r²SCAN+rVV10": 477.0, "PBE0-D4": 348.0}], "agreement": {"margin": 5.0, "all methods": {"on_each_member's_sign": {"agree": 2, "disagree": 0}, "on_each_pair's_order": {"agree": 1, "disagree": 0}}, "r²SCAN-D4 against rev-vdW-DF2": {"on_each_member's_sign": {"agree": 2, "disagree": 0}, "on_each_pair's_order": {"agree": 1, "disagree": 0}, "mean_difference": -33.5, "mean_absolute_difference_as_percent_of_the_mean_size": 8.3, "mean_absolute_difference_in_changes_between_members_as_percent_of_their_mean_size": 17.3}, "r²SCAN+rVV10 against rev-vdW-DF2": {"on_each_member's_sign": {"agree": 2, "disagree": 0}, "on_each_pair's_order": {"agree": 1, "disagree": 0}, "mean_difference": 38.0, "mean_absolute_difference_as_percent_of_the_mean_size": 9.5, "mean_absolute_difference_in_changes_between_members_as_percent_of_their_mean_size": 0.0}, "PBE0-D4 against rev-vdW-DF2": {"on_each_member's_sign": {"agree": 2, "disagree": 0}, "on_each_pair's_order": {"agree": 1, "disagree": 0}, "mean_difference": -79.0, "mean_absolute_difference_as_percent_of_the_mean_size": 19.7, "mean_absolute_difference_in_changes_between_members_as_percent_of_their_mean_size": 32.0}}}]}